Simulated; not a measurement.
{"series": "Splitting the dimer of M(OtBu), in the gas", "what_changes": "the central atom, M", "about": "These values are gathered from the members' own records, and the series may have further members that aren't given here. A pair of members is compared in the methods that have both. The methods disagree on it if two put it in opposite orders, each by more than any stated margin, and it's otherwise too close to tell if one is within that margin. Signs are counted likewise. A percentage is null where the mean size is within the margin. Agreement between methods doesn't show that they're right.", "quantities": [{"quantity": "the reaction's enthalpy at 298 K, in kJ/mol", "methods_and_checks": ["Single points, in Gaussian bases, on PBE0-D3(BJ) structures, with shared vibrational and spin–orbit terms. CCSD(T) is in a triple-zeta basis, with MP2's correction to quadruple zeta. A member may never have been made. The check that follows covers only the members that are marked as within it. On 20 measured enthalpies of splitting dimers (halides of Li, Na, K, Al, Ga, In, Sn and Fe, and Al2Me6), ωB97M-V is off by a mean of 5 kJ/mol (3.1%), and passes the marks that were set beforehand."], "members": [{"member": "Li(OtBu)", "note": "The dimer is bridged by 2 OtBu.", "ωB97M-V": 236.3, "PBE0-D3(BJ)": 244.0, "r²SCAN-D4": 236.5, "ωB97M(2)": 235.8, "CCSD(T)": 240.1}, {"member": "Cu(OtBu)", "note": "The dimer is bridged by 1 OtBu. ωB97M-V's reaction energy is 35 kJ/mol below CCSD(T)'s 260 (both electronic), so the main value is unsure.", "ωB97M-V": 222.1, "PBE0-D3(BJ)": 224.5, "r²SCAN-D4": 249.2, "ωB97M(2)": 250.4, "CCSD(T)": 257.0}, {"member": "Ag(OtBu)", "note": "The dimer is bridged by 2 OtBu.", "ωB97M-V": 191.1, "PBE0-D3(BJ)": 174.7, "r²SCAN-D4": 178.3, "ωB97M(2)": 191.7, "CCSD(T)": 187.0}, {"member": "Ga(OtBu)", "note": "The dimer is bridged by 2 OtBu.", "ωB97M-V": 116.3, "PBE0-D3(BJ)": 112.0, "r²SCAN-D4": 117.5, "ωB97M(2)": 114.8, "CCSD(T)": 118.3}, {"member": "In(OtBu)", "note": "The dimer is bridged by 2 OtBu.", "ωB97M-V": 151.7, "PBE0-D3(BJ)": 141.2, "r²SCAN-D4": 149.8, "ωB97M(2)": 149.8, "CCSD(T)": 151.7}], "agreement": {"margin": 4.0, "all methods": {"on_each_member's_sign": {"agree": 5, "disagree": 0}, "on_each_pair's_order": {"agree": 9, "disagree": 1}}, "PBE0-D3(BJ) against ωB97M-V": {"on_each_member's_sign": {"agree": 5, "disagree": 0}, "on_each_pair's_order": {"agree": 10, "disagree": 0}, "mean_difference": -4.22, "mean_absolute_difference_as_percent_of_the_mean_size": 4.5, "mean_absolute_difference_in_changes_between_members_as_percent_of_their_mean_size": 19.7}, "r²SCAN-D4 against ωB97M-V": {"on_each_member's_sign": {"agree": 5, "disagree": 0}, "on_each_pair's_order": {"agree": 9, "disagree": 1}, "mean_difference": 2.76, "mean_absolute_difference_as_percent_of_the_mean_size": 4.7, "mean_absolute_difference_in_changes_between_members_as_percent_of_their_mean_size": 26.7}, "ωB97M(2) against ωB97M-V": {"on_each_member's_sign": {"agree": 5, "disagree": 0}, "on_each_pair's_order": {"agree": 9, "disagree": 1}, "mean_difference": 5.0, "mean_absolute_difference_as_percent_of_the_mean_size": 3.6, "mean_absolute_difference_in_changes_between_members_as_percent_of_their_mean_size": 20.1}, "CCSD(T) against ωB97M-V": {"on_each_member's_sign": {"agree": 5, "disagree": 0}, "on_each_pair's_order": {"agree": 9, "disagree": 1}, "mean_difference": 7.32, "mean_absolute_difference_as_percent_of_the_mean_size": 4.9, "mean_absolute_difference_in_changes_between_members_as_percent_of_their_mean_size": 26.4}}}]}